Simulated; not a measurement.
{"formula": "ZnAl3", "space_group": "Pm-3m", "property": "electric field gradients and quadrupole couplings", "method": {"name": "r²SCAN", "program": "dft", "known_error": "In our tests on 74 crystals, 83 quadrupole couplings of various elements lay typically 10% from the measured ones, and within 25% four times in five, though small ones can be far off."}, "notes": ["The gradients are for atoms at rest. Vzz is the tensor's principal value of largest size. A coupling is the size of eQVzz/h, for the isotope's tabulated quadrupole moment Q (Stone, IAEA, INDC(NDS)-0833, 2021)."], "caution": "The crystal's structure or ground state is in some doubt; see the notes after the results.", "structure": {"cell": {"a": 3.973}, "sites": [["Zn", "1a", 0, 0, 0], ["Al", "3c", 0, 0.5, 0.5]], "relaxed_in": "r²SCAN", "starting_structure": "a calculated one from the Materials Project"}, "values": {"sites": {"Zn": {"Vzz_1e21_V_per_m2": 0.0}, "Al": {"Vzz_1e21_V_per_m2": -0.6, "asymmetry": 0.0, "Vzz_axis": "along ⟨100⟩", "isotope": "27Al", "quadrupole_coupling_size_MHz": 2.13, "highest_NQR_line_MHz": 0.638}}}, "ground_state": {"method": "r²SCAN", "program": "dft", "energy_above_hull_meV_per_atom": 41, "magnetic_order": "none"}, "notes_on_the_results": {"notes": ["Among the atoms of Al, Vzz lies along 3 different directions.", "By Löwdin's projections, Al's p orbital along the axis of Vzz holds 0.69 electrons, and the two across it 0.81 each on average. These counts move charge from anions to cations, so they compare only between sites with like neighbours, and to about 0.03 electron. In our tests an imbalance of under 0.2 electron followed the gradient poorly.", "The remaining notes are on the crystal's structure and ground state.", "Another structure of this formula, one from Alexandria in space group R-3m, lies 21 meV per atom below the crystal."]}, "run_times": {"this_property": ["r²SCAN single point with electric field gradients, 2 runs (4 atoms): 9 s (6,912 k-points) and 15 s (16,384 k-points) on 4 vCPUs (Intel Xeon).", "r²SCAN single point (4 atoms, 3,456 k-points): 6 s on 4 vCPUs (Intel Xeon).", "Together these used 2.0 vCPU-minutes."]}}